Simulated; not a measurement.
{"formula": "Zr(H2PO4)(PO4)·2H2O", "space_group": "P2_1", "property": "Seebeck coefficient against doping and temperature", "of": {"carriers": "holes"}, "method": {"name": "Boltzmann equation at a constant relaxation time, on HSE06's bands with spin–orbit coupling, as our own script fitted them to its levels and r²SCAN's", "program": "The DFT code and BoltzTraP2 26.3.1", "known_error": "In our only tests with gaps over 1 eV in r²SCAN, on three oxides and TiCoSb, whose gaps reach 2.2 eV, it fell short of all 14 measured coefficients, typically by a third. Our checks add no k-points between the lines that a note describes, so a value can occasionally be off by several times what they show, above all where many bands cross near an edge, as in a supercell."}, "notes": ["Each mass is that of one parabolic band with as many holes and the same conductivity or Seebeck coefficient.", "While one sign of carrier conducts, the coefficient depends on how the relaxation time changes with energy, and not on its length. The second set of values has scattering in proportion to the density of states, which in doped crystals missed measurements by more, nearly always falling short, and sometimes had the wrong sign.", "Doping only moves the Fermi level in the static crystal's bands, which is crude at 10²¹ per cm³. Phonon drag and polarons are left out, and whether the crystal can be so doped or so heated isn't calculated.", "The remaining notes are on the crystal's structure and ground state.", "The gap in r²SCAN+rVV10 is typically 20 to 30% too narrow, by our tests."], "caution": "Some of these results are doubtful; see the notes after them.", "structure": {"cell": {"a": 5.384, "b": 6.604, "c": 12.225, "beta": 101.04}, "sites": [["Zr", "2a", 0.1814, 0.0026, 0.369], ["H", "2a", -0.0576, 0.8523, 0.9711], ["H", "2a", 0.0051, 0.9206, 0.0948], ["H", "2a", 0.1675, 0.431, 0.2221], ["H", "2a", 0.111, 0.5953, 0.1274], ["H", "2a", 0.3535, 0.9218, 0.0385], ["H", "2a", 0.4847, 0.5933, 0.1855], ["P", "2a", 0.245, 0.5037, 0.4423], ["P", "2a", 0.3814, 0.4095, 0.8087], ["O", "2a", 0.0825, 0.4995, 0.5321], ["O", "2a", 0.1157, 0.4955, 0.775], ["O", "2a", 0.0649, 0.8334, 0.041], ["O", "2a", 0.1859, 0.3187, 0.3652], ["O", "2a", 0.1864, 0.6916, 0.3693], ["O", "2a", 0.2137, 0.4761, 0.1526], ["O", "2a", 0.3553, 0.175, 0.7958], ["O", "2a", 0.4678, 0.466, 0.9345], ["O", "2a", 0.4296, -0.0066, 0.257], ["O", "2a", 0.4752, 0.0027, 0.502]], "relaxed_in": "r²SCAN+rVV10", "starting_structure": "a measured one from the Crystallography Open Database"}, "values": {"net_doping_per_cm3": [1e+18, 1e+19, 1e+20, 1e+21], "seebeck_coefficient_microvolt_per_K": {"300 K": [727, 529, 332, 144], "600 K": [799, 601, 403, 207], "900 K": [830, 631, 433, 234]}, "seebeck_coefficient_with_scattering_by_density_of_states_microvolt_per_K": {"300 K": [706, 508, 311, 126], "600 K": [779, 581, 383, 189], "900 K": [817, 618, 420, 224]}, "seebeck_coefficient_by_axis_microvolt_per_K": {"best conducting": {"300 K": [730, 532, 334, 142], "600 K": [790, 591, 393, 194], "900 K": [814, 616, 418, 217]}, "second": {"300 K": [711, 513, 318, 159], "600 K": [846, 647, 450, 263], "900 K": [882, 684, 486, 286]}, "third": {"300 K": [null, null, null, null], "600 K": [null, null, null, null], "900 K": [null, null, null, null]}}, "conductivity_over_relaxation_time_1e18_per_ohm_m_s": {"300 K": [0.0043, 0.043, 0.42, 4.2], "600 K": [0.0042, 0.042, 0.42, 4.2], "900 K": [0.004, 0.04, 0.4, 4.0]}, "conductivity_over_relaxation_time_by_axis_1e18_per_ohm_m_s": {"best conducting": {"300 K": [0.011, 0.11, 1.1, 11], "600 K": [0.01, 0.1, 1.0, 10], "900 K": [0.0094, 0.094, 0.94, 9.1]}, "second": {"300 K": [0.0019, 0.019, 0.19, 1.7], "600 K": [0.0022, 0.022, 0.22, 2.3], "900 K": [0.0026, 0.026, 0.27, 2.8]}, "third": {"300 K": [null, null, null, null], "600 K": [null, null, null, null], "900 K": [null, null, null, null]}}, "fermi_level_below_the_valence_band_top_eV": {"300 K": [-0.16, -0.1, -0.04, 0.04], "600 K": [-0.37, -0.25, -0.13, 0.01], "900 K": [-0.59, -0.41, -0.23, -0.04]}, "conductivity_mass_in_electron_masses": {"300 K": [6.6, 6.6, 6.6, 6.7], "600 K": [6.7, 6.7, 6.7, 6.7], "900 K": [7.0, 7.0, 7.0, 7.1]}, "seebeck_mass_in_electron_masses": {"300 K": [6.1, 6.1, 6.1, 5.7], "600 K": [5.3, 5.3, 5.3, 5.1], "900 K": [4.5, 4.5, 4.5, 4.3]}, "highest_power_factor_over_relaxation_time_1e10_W_per_m_K2_s": {"300 K": 8.8, "600 K": 18, "900 K": 22}, "doping_at_that_power_factor_per_cm3": {"300 K": 9e+20, "600 K": 1e+21, "900 K": 1e+21}, "seebeck_coefficient_at_that_power_factor_microvolt_per_K": {"300 K": 150, "600 K": 207, "900 K": 234}, "gap_of_these_bands_eV": 6.51}, "ground_state": {"method": "r²SCAN+rVV10", "program": "dft", "energy_above_hull_meV_per_atom": 14, "magnetic_order": "none"}, "notes_on_the_results": {"notes": ["The holes are so heavy that they may hop rather than move in bands, which the calculation assumes.", "The bands are r²SCAN's, corrected by a fit to HSE06's own levels at 36 k-points. Near the edges the fit misses a point that is left out of it by about 1 meV, on average.", "The bands have a gap of 6.51 eV, against a gap of 5.29 eV in r²SCAN with spin–orbit coupling.", "Within 0.3 eV of their top, the valence bands have maxima at Γ (one valley), at the zone-boundary point k = (0.5, 0, 0) (one valley, 0.07 eV lower), at the zone-boundary point k = (0, 0.5, 0) (one valley, 0.15 eV lower), at the zone-boundary point k = (0, 0, 0.5) (one valley, 0.17 eV lower) and further off at other points. Here k is in the reciprocal axes of the conventional cell. Valleys with a barrier of under 15 meV between them count as one. Where two bands cross, the interpolation can make the crossing look like a valley.", "The sums count the calculated bands' states within 1.2 eV of the band edges, with BoltzTraP2's limit on the Fermi function's argument (fd._FD_XMAX) set to 60. For the second set, our script finds the mean squared velocity at each energy in bins of 0.005 meV, on up to eight randomly shifted k-meshes.", "BoltzTraP2 interpolated the bands from 1,089 k-points that symmetry leaves distinct, and misses further points near the edges by about 1 meV. The crystal's lattice planes lie up to 12.0 Å apart, so each k-point near a band edge was put on a line of 16 across the zone, at right angles to those planes. As a check, the sums were repeated with lines of half as many, and with a Fourier series that is smoother from one line to the next, each time with other random shifts. That changes the given tables of Seebeck coefficients and conductivities by 3% or less, with a coefficient's size taken as at least 86 μV/K and at most 500. The values along an axis are null wherever it conducts under 2% as well as the best, since the fit's errors of a few meV can exceed the bands' own dispersion along it.", "The values without an axis are for grains of all orientations side by side. In so low a symmetry the axes are the conductivity's principal ones, which are found anew at each doping and temperature. It can conduct under 5% as well along the third as it does at best, so the coefficient there is of little use.", "The highest power factor is sought among the dopings of 10¹⁷ to 10²¹ per cm³ that give the coefficient the carriers' own sign, and leave the Fermi level within 0.5 eV of the gap. At 600 and 900 K it is still rising at one of those limits.", "The remaining notes are on the crystal's structure and ground state.", "The crystal's relaxation moved far from the starting structure."]}, "run_times": {"this_property": ["r²SCAN single point, 2 runs (38 atoms): 14 s (24 k-points) and 34 s (96 k-points) on 4 vCPUs (AMD EPYC 9R45).", "r²SCAN single point with band energies (38 atoms, 24 k-points, bands at 76 k-points): 22 s on 16 vCPUs (AMD EPYC).", "r²SCAN single point with band energies (38 atoms, 24 k-points, bands at 32 k-points): 27 s on 4 vCPUs (AMD EPYC 9R45).", "r²SCAN+SOC single point with band energies, 4 runs (38 atoms, 24 k-points): from 34 s (bands at 6 k-points) to 1.7 min (bands at 50 k-points) on 16 vCPUs, summing to 4.0 min.", "Gaussian-process model of a hybrid's correction to the bands, 3 runs: 1 to 2 s each on 4 vCPUs, summing to 5 s.", "HSE06+SOC single point with band energies, 4 runs (38 atoms, 12 k-points, light settings): from 1.9 min (bands at 6 k-points) to 4.3 min (bands at 9 k-points) on 32 vCPUs (Intel Xeon), summing to 12 min.", "r²SCAN+SOC single point with band energies, 12 runs (38 atoms, 24 k-points): from 97 s to 6.5 min (both of those: bands at 83 k-points) on 16 vCPUs (Intel Xeon), summing to 51 min.", "BoltzTraP2, band interpolation and Boltzmann transport, 3 runs (38 atoms, 40 bands): from 38 s (549 irreducible k-points) to 69 s (1,089 irreducible k-points) on 4 vCPUs (AMD EPYC), summing to 2.9 min.", "BoltzTraP2, band interpolation and search for valleys (38 atoms, 40 bands, 105 irreducible k-points): 2 s on 4 vCPUs (AMD EPYC).", "Together these used 21 vCPU-hours."]}}